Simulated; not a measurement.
{"formula": "La2NiSnO6", "space_group": "R-3", "property": "altermagnetism and spin splitting", "method": {"name": "r²SCAN+U (U = 2.4 eV on Ni)", "program": "dft", "known_error": "Its classing of a given order agreed with a second analysis for all 137 antiferromagnets in our tests, so it is as sure as the calculated order and structure."}, "notes": ["These values belong to the calculated collinear order, which may well not be the real one, and another order would have others.", "The values leave out spin–orbit coupling.", "The remaining notes are on the crystal's structure and ground state.", "In our tests on oxides of divalent Mn or Ni, the gap in r²SCAN with a U was mostly too narrow, by up to 1.8 eV.", "r²SCAN+U can choose the wrong magnetic order, or give one to a crystal that really has none."], "caution": "The crystal's structure or ground state is in some doubt; see the notes after the results.", "values": {"is_altermagnet": false, "largest_spin_moment_within_a_sphere_μB": 1.7}, "structure": {"cell": {"a": 5.72, "c": 13.615}, "sites": [["La", "6c", 0, 0, 0.249], ["Ni", "3a", 0, 0, 0], ["Sn", "3b", 0, 0, 0.5], ["O", "18f", 0.0032, 0.4174, 0.2503]], "relaxed_in": "r²SCAN+U (U = 2.4 eV on Ni)", "starting_structure": "a calculated one from the Alexandria database"}, "ground_state": {"method": "r²SCAN+U", "program": "dft", "energy_above_hull_meV_per_atom": 20, "magnetic_order": "antiferromagnetic"}, "notes_on_the_results": {"notes": ["In the calculated order, spins are opposed in 2/3 of the Ni–Ni pairs at 5.61 Å and in 2/3 at 5.72 Å. The real crystal's pattern can be another.", "It isn't an altermagnet, since a translation takes one spin's atoms to the other's, which makes the two spins' bands the same at every k-point. None of the orders that were searched is one.", "The remaining notes are on the crystal's structure and ground state.", "Another structure of this formula, one from Alexandria in space group P2_1/c, lies 16 meV per atom below the crystal.", "In rougher runs, whose k-points may differ, another magnetic order lies only 0.4 meV per Ni above the one that is given, and has a gap in r²SCAN+U that is about 0.4 eV wider."]}}